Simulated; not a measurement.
{"formula": "BaSn2S5", "space_group": "Pccn", "property": "relaxed structure and ground state", "method": {"name": "LDA", "program": "dft", "in_general": "The crystal is relaxed with density functional theory in a plane-wave PAW code, using LDA, the local density approximation, with spin. DFT starts from a learned potential's guess (PET-MAD or PET-OMat) where that lies near the starting structure, and from the starting structure too where the guess goes far. A few collinear magnetic orders are tried wherever a moment survives, and the relaxation keeps the starting symmetry unless such an order lowers it. All this is at 0 K, for perfectly ordered crystals, without zero-point energy, spin–orbit coupling, a Hubbard U or long-range dispersion forces.", "caveats": ["Its PAW files were made for PBE, and in tests two programs' LDA formation energies typically differed by 0.01 eV per atom, and by 0.02 in oxides."]}, "structure": {"cell": {"a": 6.601, "b": 10.532, "c": 10.995}, "sites": [["Ba", "4c", 0.25, 0.25, 0.1979], ["Sn", "8e", 0.246, 0.5603, 0.4698], ["S", "4d", 0.25, 0.75, 0.3354], ["S", "8e", 0.0505, 0.5302, 0.6553], ["S", "8e", 0.0727, 0.1396, 0.4388]], "relaxed_in": "LDA", "starting_structure": "a measured one from the Crystallography Open Database", "before_relaxation": {"space_group": "Pccn", "cell": {"a": 6.674, "b": 10.607, "c": 11.394}, "sites": [["Ba", "4c", 0.25, 0.25, 0.198], ["Sn", "8e", 0.2465, 0.5596, 0.4728], ["S", "4d", 0.25, 0.75, 0.3455], ["S", "8e", 0.0501, 0.5292, 0.6492], ["S", "8e", 0.0702, 0.1349, 0.4349]]}}, "values": {"volume_Å3_per_atom": 23.89, "density_g_per_cm3": 4.65, "formation_energy_eV_per_atom": -0.904, "band_gap_eV": 1.43, "least_direct_gap_eV": 1.52, "magnetic_order": "none"}, "measured": ["Measured at an unlisted temperature: a = 6.674 Å, b = 10.607 Å and c = 11.394 Å (Luo et al., Inorganic Chemistry, 2012; COD 4331672). The relaxed volume is 5.2% smaller. In the measured cell, the relaxed fractional coordinates put every atom within 0.12 Å of its measured place."], "notes_on_the_results": {"notes": ["Relaxed BaSn₂S₅: space group Pccn, 32 atoms in the primitive cell, 23.89 Å³ per atom, 4.65 g/cm³", "Neighbours: Ba has 10 S at 3.12 to 3.45 Å. Sn has 5 S at 2.43 to 2.58 Å [SnS₅ trigonal bipyramid]. S1 has 2 Sn at 2.48 Å (107° apart) and 2 Ba at 3.32 Å. S2 has 2 Sn at 2.43 and 2.58 Å (90° apart) and 2 Ba at 3.27 and 3.45 Å. S3 has 2 Sn at 2.45 and 2.52 Å (94° apart) and 2 Ba at 3.12 and 3.29 Å. The shortest Sn–Sn distance is 3.55 Å.", "Formation energy: −0.904 eV per atom, from bcc Ba (space group Im-3m), white Sn (space group I4_1/amd; LDA puts this form 18 meV per atom lower than grey Sn) and orthorhombic S₈ (space group Fddd).", "Magnetism: no moments survive from a start with parallel spins.", "Band gap (LDA): 1.43 eV, indirect, from a point near k = (0, 0, 0.39) to Γ. At their nearest, the two edges' k-points lie 0.22 Å⁻¹ apart. The least direct gap is 1.52 eV, at Γ. Here k is in the reciprocal axes of the conventional cell."]}, "run_times": {"this_calculation": ["The learned potential PET-MAD, first guess at the structure, which DFT may not use (32 atoms): 12 s on 4 vCPUs (AMD EPYC).", "LDA single point, 2 runs (32 atoms): 23 s (54 k-points) and 51 s (12 k-points, spin-polarised) on 4 vCPUs.", "LDA relaxation (32 atoms, 12 k-points, 7 steps): 11 s on 16 vCPUs (AMD EPYC).", "LDA single point with band energies, 2 runs (32 atoms, 16 k-points): 7 s (bands at 15 k-points) and 14 s (bands at 48 k-points) on 16 vCPUs (AMD EPYC).", "LDA single point with band energies (32 atoms, 16 k-points, bands at 7 k-points): 35 s on 4 vCPUs (AMD EPYC).", "Together these used 17 vCPU-minutes."]}}